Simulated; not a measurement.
{"formula": "HoNi2Ge2", "space_group": "I4/mmm", "property": "surface energy and work function", "of": {"face": "(1 0 1)", "terminations": ["Ho, with Ni at 0.93 Å beneath it as cut", "Ni, with Ge at 0.45 Å beneath it as cut"]}, "method": {"name": "r²SCAN on a slab", "program": "our DFT code", "known_error": "In our r²SCAN tests, work functions were 0.2 eV too low on average and up to 0.7 (37 faces of 16 crystals), and five elements' mean surface energies within 21% of measurement; compounds' are untested."}, "notes": ["The slab has no spin, so any moment that Ni would take up at the face is left out.", "The surface stress is rough: in our test on one face of a metal, it went from 0.8 to 1.9 N/m with the mesh and the thickness.", "The cut breaks 18.9 Ho–Ge (3.11 Å), 18.9 Ho–Ni (3.15 Å), 9.5 Ni–Ge (2.33 Å) and 9.5 Ni–Ni (2.85 Å) bonds per nm², for the two new faces together.", "The slab's two sides differ, so its energy and stress are their means, and any pair of numbers is in the order of the terminations.", "The slab is bare and stoichiometric. A learned potential (PET-OMat) chose its cut and starting positions, from which r²SCAN relaxed it, with its middle held. A reconstruction may have been missed, and no other thickness was tried.", "The remaining notes are on the crystal's structure and ground state.", "Ho is calculated as trivalent, with its 4f electrons held in the core, so their moment and levels are left out. Its PAW file is pslibrary's, regenerated with an added f projector that was set by agreement with VASP."], "values": {"mean_surface_energy_J_per_m2": 1.65, "work_function_eV": [2.66, 4.84], "mean_tensile_surface_stress_averaged_over_directions_N_per_m": 0.7, "outer_atoms_move_out_from_slab_middle_A": [{"Ho": -0.32}, {"Ni": -0.41}]}, "structure": {"cell": {"a": 4.025, "c": 9.697}, "sites": [["Ho", "2a", 0, 0, 0], ["Ni", "4d", 0, 0.5, 0.25], ["Ge", "4e", 0, 0, 0.3712]], "relaxed_in": "r²SCAN", "starting_structure": "a calculated one from the Materials Project", "slab": {"atoms": 20, "thickness_A": 14.9, "surface_cell": {"a": 4.03, "b": 5.62, "gamma": 111.0}}}, "ground_state": {"method": "r²SCAN", "program": "our DFT code", "energy_above_hull_meV_per_atom": 0, "magnetic_order_without_4f_moments": "none"}, "notes_on_the_results": {"notes": ["Another cut of this face gives 1.6 J/m²."]}, "run_times": {"this_property": ["The learned potential PET-OMat, first guess at the structure, which DFT may not use (5 atoms): 7 s on 4 vCPUs (AMD EPYC).", "The learned potential PET-OMat, screening and relaxations of candidate slabs, 3 runs (at most 112 atoms): from 41 s (1 face) to 3.2 min (13 faces) on 16 vCPUs (AMD EPYC), summing to 4.6 min.", "Our DFT code, r²SCAN relaxation in a fixed cell, 4 runs (cell with vacuum): from 17 s (15 atoms, 81 k-points, 4 steps) to 93 s (40 atoms, 36 k-points, 6 steps) on 16 vCPUs (AMD EPYC), summing to 3.6 min.", "Our DFT code, r²SCAN single point, 4 runs: from 26 s (10 atoms, 1,512 k-points) to 1.9 min (40 atoms, 84 k-points, cell with vacuum) on 16 vCPUs (AMD EPYC), summing to 5.0 min.", "Our DFT code, r²SCAN single point, 4 runs: from 14 s (5 atoms, 14×14×14 k-mesh) to 62 s (5 atoms, 2,548 k-points) on 4 vCPUs (AMD EPYC), summing to 3.1 min.", "Together these used 3.7 vCPU-hours.", "These runs were for 4 cuts of its faces together."]}}